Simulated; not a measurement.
{"formula": "Ba2ZnTeSe5", "space_group": "Cmc2_1", "property": "electric field gradients and quadrupole couplings", "method": {"name": "r²SCAN+rVV10", "program": "dft", "known_error": "In our tests on 74 crystals, 83 quadrupole couplings of various elements lay typically 10% from the measured ones, and within 25% four times in five, though small ones can be far off."}, "notes": ["The gradients are for atoms at rest. Vzz is the tensor's principal value of largest size. A coupling is the size of eQVzz/h, for the isotope's tabulated quadrupole moment Q (Stone, IAEA, INDC(NDS)-0833, 2021). A site's number counts its element's sites in the structure's order.", "Spin–orbit coupling is left out, which can move the gradients at and beside Te. In our tests it moved some heavy elements' by next to nothing, and Bi's in Bi₂Se₃ by over half.", "The remaining notes are on the crystal's structure and ground state.", "The ground state's two gaps alone don't show whether spin–orbit coupling has inverted the bands.", "With spin–orbit coupling a gap in r²SCAN+rVV10 is usually too narrow, unless the bands are inverted, so it needn't be nearer the real one than the gap without."], "caution": "Some of these results are doubtful; see the notes after them.", "structure": {"cell": {"a": 4.24, "b": 18.954, "c": 12.879}, "sites": [["Ba", "4a", 0, 0.1035, 0], ["Ba", "4a", 0, 0.124, 0.3832], ["Zn", "4a", 0, 0.4386, 0.2388], ["Te", "4a", 0, 0.2163, 0.6692], ["Se", "4a", 0, 0.0591, 0.6394], ["Se", "4a", 0, 0.2759, 0.0237], ["Se", "4a", 0, 0.303, 0.3167], ["Se", "4a", 0, 0.355, 0.6891], ["Se", "4a", 0, 0.5003, 0.4005]], "relaxed_in": "r²SCAN+rVV10", "starting_structure": "a calculated one from the Alexandria database"}, "values": {"sites": {"Ba1": {"Vzz_1e21_V_per_m2": -10.8, "asymmetry": 0.74, "isotope": "137Ba", "quadrupole_coupling_size_MHz": 61.8, "highest_NQR_line_MHz": 33.7}, "Ba2": {"Vzz_1e21_V_per_m2": 4.74, "asymmetry": 0.53, "isotope": "137Ba", "quadrupole_coupling_size_MHz": 27.1, "highest_NQR_line_MHz": 14.1}, "Zn": {"Vzz_1e21_V_per_m2": 7.3, "asymmetry": 0.22, "Vzz_axis": "at 83° to its shortest bond (to Se)", "isotope": "67Zn", "quadrupole_coupling_size_MHz": 21.5, "highest_NQR_line_MHz": 6.39}, "Te": {"Vzz_1e21_V_per_m2": 9.1, "asymmetry": 0.9}, "Se1": {"Vzz_1e21_V_per_m2": -12.4, "asymmetry": 0.28}, "Se2": {"Vzz_1e21_V_per_m2": -31.9, "asymmetry": 0.32}, "Se3": {"Vzz_1e21_V_per_m2": -20.3, "asymmetry": 0.4}, "Se4": {"Vzz_1e21_V_per_m2": 37.9, "asymmetry": 0.13}, "Se5": {"Vzz_1e21_V_per_m2": 13.9, "asymmetry": 0.37}}}, "ground_state": {"method": "r²SCAN+rVV10", "program": "dft", "energy_above_hull_meV_per_atom": 38, "magnetic_order": "none"}, "notes_on_the_results": {"notes": ["Where the asymmetry is near 1, Vzz's sign and axis say little.", "The remaining notes are on the crystal's structure and ground state.", "In r²SCAN+rVV10, a gap as narrow as this crystal's is often half the real one, or less."]}, "run_times": {"this_property": ["r²SCAN+rVV10 single point with electric field gradients (18 atoms, 80 k-points): 26 s on 16 vCPUs (AMD EPYC)."]}}